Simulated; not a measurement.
{"formula": "BaSrAg", "space_group": "C2/m", "property": "electric field gradients and quadrupole couplings", "method": {"name": "r²SCAN", "program": "dft", "known_error": "In our tests on 74 crystals, 83 quadrupole couplings of various elements lay typically 10% from the measured ones, and within 25% four times in five, though small ones can be far off."}, "notes": ["The gradients are for atoms at rest. Vzz is the tensor's principal value of largest size. A coupling is the size of eQVzz/h, for the isotope's tabulated quadrupole moment Q (Stone, IAEA, INDC(NDS)-0833, 2021)."], "caution": "Some of these results are doubtful; see the notes after them.", "values": {"sites": {"Ba": {"Vzz_1e21_V_per_m2": 2.78, "asymmetry": 0.89, "Vzz_axis": "along b", "isotope": "137Ba", "quadrupole_coupling_size_MHz": 15.8, "highest_NQR_line_MHz": 8.91}, "Sr": {"Vzz_1e21_V_per_m2": 2.07, "asymmetry": 0.09, "isotope": "87Sr", "quadrupole_coupling_size_MHz": 15.3, "highest_NQR_line_MHz": 2.55}, "Ag": {"Vzz_1e21_V_per_m2": 0.96, "asymmetry": 0.96}}}, "structure": {"cell": {"a": 15.4, "b": 4.045, "c": 8.095, "beta": 105.32}, "sites": [["Ba", "4i", 0.1282, 0, 0.0658], ["Sr", "4i", 0.13, 0, 0.5631], ["Ag", "4i", 0.4985, 0, 0.2669]], "relaxed_in": "r²SCAN", "starting_structure": "a calculated one from the Alexandria database"}, "ground_state": {"method": "r²SCAN", "program": "dft", "energy_above_hull_meV_per_atom": 36, "magnetic_order": "none"}, "notes_on_the_results": {"notes": ["At Sr and Ag, a coarser mesh of k-points may change the gradient by up to a quarter, or by 0.04 × 10²¹ V/m² where it is small.", "Where the asymmetry is near 1, Vzz's sign and axis say little.", "The remaining notes are on the crystal's structure and ground state.", "Another structure of this formula, one from Alexandria in space group Pbca, lies 6 meV per atom below the crystal."]}, "run_times": {"this_property": ["r²SCAN single point with electric field gradients, 2 runs (6 atoms): 16 s (864 k-points) and 29 s (1,760 k-points) on 16 vCPUs (Intel Xeon)."]}}